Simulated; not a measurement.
{"formula": "Zr2FeCu", "space_group": "Fm-3m", "property": "magnetic ground state among collinear orders", "method": {"name": "r²SCAN", "program": "dft", "known_error": "On metals of V to Ni other than oxides and halides in our tests, it told rightly whether a magnet has a net moment or is an antiferromagnet in 82 of 96, made strong magnets' net moments 14% too large on average, and gave moments to 13 of 22 that have no magnetic order. Its competing phases and elements may have used any of our builds. Put on one zero, their energies agreed within 0.13 meV per atom in nine of ten, but about one magnetic run in fifty ended in another state."}, "notes": ["The moments are spins alone, and a site's is that within a sphere whose radius is about 0.4 of its atom's shortest bond.", "Moments that are too large can reverse the polarisation's sign, as they do in iron.", "r²SCAN puts the magnetic metals Cr, Fe and Co too low in energy beside many of their compounds, so one that has been made can seem unstable, most of all where that element is among its competing phases.", "In our tests r²SCAN made most magnetic metals' net moments too large, a few by over half. A weak moment can be several times too large, and even a large one may not be real."], "caution": "Some of these results are doubtful; see the notes after them.", "structure": {"cell": {"a": 6.472}, "sites": [["Zr", "8c", 0.25, 0.25, 0.25], ["Fe", "4a", 0, 0, 0], ["Cu", "4b", 0.5, 0.5, 0.5]], "relaxed_in": "r²SCAN", "starting_structure": "a calculated one from the Alexandria database"}, "values": {"magnetic_order": "ferrimagnetic", "kind_of_order_is_decided_in_this_method": true, "net_moment_μB_per_formula_unit": 0.29, "magnetisation_T": 0.051, "site_moments_μB": {"Zr": -0.4, "Fe": 1.81, "Cu": -0.08}, "spin_polarisation_at_fermi_level_percent": -2, "list_of_orders": [{"order": "parallel spins on Fe", "energy_meV_per_magnetic_atom": 0}, {"order": "spins opposed in 1/4 of the Fe–Fe pairs at 4.58 Å and half at 6.47 Å", "energy_meV_per_magnetic_atom": 39}, {"order": "spins opposed in 2/3 of the Fe–Fe pairs at 4.58 Å and none at 6.47 Å", "energy_meV_per_magnetic_atom": 100}, {"order": "spins opposed in 2/3 of the Fe–Fe pairs at 4.58 Å and 1/3 at 6.47 Å", "energy_meV_per_magnetic_atom": 115}]}, "ground_state": {"method": "r²SCAN", "program": "dft", "energy_above_hull_meV_per_atom": 89}, "notes_on_the_results": {"notes": ["By their coarse meshes of k-points, the list's energies can be several meV off.", "The polarisation is averaged over about 0.1 eV, and is negative since it favours the minority spin.", "The sites' moments are largely cancelled by an opposed spin that is spread over the other atoms and between them.", "This is the lowest state found from ten collinear starts. The list's distances and energies, per Fe, are from rougher runs with fewer k-points, on the structure relaxed from parallel spins. With the two compared states relaxed and with the full k-points, the best other state of short period whose large spins aren't parallel (spins opposed in 2/3 of the pairs at 4.58 Å and none at 6.47 Å) lies 95 meV per Fe higher. An order that turns over less often, as with two layers up and two down, or unevenly, as with one spin in four, lies closer to parallel spins, at +36 meV per Fe with the full k-points, but isn't counted as the best other state. The list leaves out further states, from +128 up."]}}